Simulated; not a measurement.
{"conductor": "Os (hcp)", "space_group": "P6_3/mmc (194)", "shape": "a free-standing wire along [2-1-10]", "atoms_in_the_bare_cut's_repeat": "Os23", "nominal_diameter_nm_at_r²SCAN's_lattice": 1.23, "series": ["The wires of Os (hcp) along [2-1-10]", "Conductors' bare wires of about 1.25 nm in diameter"], "about": "The ballistic conductance counts the channels that are open along the current, with the atoms at rest. It's the most that this perfect periodic structure could pass, with ideal contacts, and isn't a resistivity: a real line conducts far less once it's longer than a mean free path, and roughness can scatter its surface's states most.", "method": "Plane-wave PAW DFT in VASP, in r²SCAN, PBEsol, RPBE and PBEsol+SOC, at 450 eV, with the datasets Os, about 11 Å of vacuum and no dipole correction. The structure is r²SCAN's, and in PBEsol and RPBE it's scaled evenly to that method's own bulk volume, without being relaxed again. PBEsol+SOC adds spin–orbit coupling to PBEsol's converged potential, without further self-consistency. The self-consistent run, which gives the work function, has a Gaussian smearing of 0.06 eV, and k-points that span 60 Å or more. In its fixed potential we took the bands and their slopes at 69 k-points in r²SCAN, on a mesh that is 3 times as fine near the Fermi level. Our own script then continued each level linearly across its cell of that mesh, found the chemical potential at 300 K, and averaged the number of open channels over the electrons' energies. The bulk's values are calculated likewise, along the same direction. The nominal diameter and cross-section are those of a cylinder that holds the conductor's atoms at the bulk's mean volume for an atom. The excess energy is at 0 K, over as much of the bulk crystal as its atoms make. 1 fΩ m² is 10⁻¹⁵ Ω m², and one quantum is 77.5 µS.", "structure_found_by": "Of the round cuts of about this diameter through the crystal, we took the one that breaks the fewest bonds for its girth, by a count of bonds and not by DFT. It keeps r²SCAN's bulk lattice along its axis, in the shortest repeat. PBEsol relaxed all its atoms, both as cut and from a shaken start with no symmetry. The shaken one ended no lower, to within 8 meV, so r²SCAN then relaxed the other. Longer repeats and other packings weren't searched, so it needn't be the lowest form, and a real wire might reconstruct or break up. r²SCAN's relaxation has 0.1 eV of smearing, and k-points that span 40 Å or more. With those it also tried a start with parallel moments and one with mixed signs. The cell is 0.006 eV lower with moments, so it was relaxed again with them, and the other methods start from those. Each method's final run also started from larger moments, whose state is taken, with no further relaxation, if it's over 3 meV lower. r²SCAN was also searched again with its final run's settings, from parallel and mixed moments, and the lowest settled state is taken if it's over 3 meV lower, in that method alone and with no further relaxation. Another magnetic order may be lower still.", "tests": "Our sums gave free electrons' exact conductance within 1% in one, two and three dimensions, but they can miscount at a node or a small gap, usually upwards, unless the mesh there is very fine. Several metals' bulk conductances are within about 1% of those that a second code, our DFT code, gave by another method, and CoSi's and CuAl2's within 3%. A finer mesh moved most tested bulks' by at most about 1%. In six wires, of Cu, Ru, Mo, NiAl, CoSi and NbAs, a cutoff of 600 eV, 5 Å more vacuum or denser k-points in the self-consistent run moved r²SCAN's conductance by at most 1.3%, its excess energy by 0.2% and its work function by 0.09 eV (2%). Two other settings matter more. ", "lab_check": "The conductance hasn't been checked against measurements. The work functions missed our check, on 24 clean faces of ten elements, in films of 1.5 nm or more, against Derry, Kern and Worth's recommended values (as arXiv:1902.07811 quotes them). On average r²SCAN's were 0.28 eV (5.9%) off, PBEsol's 0.20 eV (4.2%) and RPBE's 0.41 eV (8.7%), mostly too low, where our mark was 5%. Their changes between faces were 38 to 43% off, against a mark of 35%, though about 89% had the right sign.", "doubts": ["Some of these results are doubtful; see the notes after them."], "results": {"r²SCAN": {"ballistic_conductance_along": {"[2-1-10]": {"in_quanta_of_2e2_over_h": 21.0, "per_area_of_the_cross_section_per_fOhm_m2": 1.38, "the_bulk's_per_fOhm_m2": 1.17, "over_the_bulk's": 1.18, "quanta_with_the_chemical_potential_shifted_by_eV": {"-0.2": 21.5, "-0.1": 21.1, "+0.1": 19.8, "+0.2": 20.2}, "percent_in_the_up_spin": 51, "conductivity_over_the_bulk's_if_all_states_had_one_lifetime": 0.78}}, "density_of_states_at_the_chemical_potential_per_eV_and_atom_of_the_conductor": 0.923, "the_bulk's_density_of_states": 0.577, "work_function_eV": 5.06, "excess_energy_eV_per_atom": 1.074, "excess_energy_per_nominal_surface_J_m2": 3.75, "moments_in_the_atoms'_spheres_muB": {"least": -0.07, "most": 0.26, "sum": 0.68}}, "PBEsol": {"lengths_scaled_by": 0.9967, "ballistic_conductance_along": {"[2-1-10]": {"in_quanta_of_2e2_over_h": 21.1, "per_area_of_the_cross_section_per_fOhm_m2": 1.4, "the_bulk's_per_fOhm_m2": 1.19, "over_the_bulk's": 1.18, "quanta_with_the_chemical_potential_shifted_by_eV": {"-0.2": 21.9, "-0.1": 21.2, "+0.1": 20.7, "+0.2": 20.0}, "conductivity_over_the_bulk's_if_all_states_had_one_lifetime": 0.736}}, "density_of_states_at_the_chemical_potential_per_eV_and_atom_of_the_conductor": 1.01, "the_bulk's_density_of_states": 0.59, "work_function_eV": 5.12, "excess_energy_eV_per_atom": 1.122, "excess_energy_per_nominal_surface_J_m2": 3.95, "moments_in_the_atoms'_spheres_muB": "none"}, "RPBE": {"lengths_scaled_by": 1.0085, "ballistic_conductance_along": {"[2-1-10]": {"in_quanta_of_2e2_over_h": 21.0, "per_area_of_the_cross_section_per_fOhm_m2": 1.36, "the_bulk's_per_fOhm_m2": 1.17, "over_the_bulk's": 1.16, "quanta_with_the_chemical_potential_shifted_by_eV": {"-0.2": 21.4, "-0.1": 20.7, "+0.1": 20.6, "+0.2": 19.9}, "conductivity_over_the_bulk's_if_all_states_had_one_lifetime": 0.724}}, "density_of_states_at_the_chemical_potential_per_eV_and_atom_of_the_conductor": 1.07, "the_bulk's_density_of_states": 0.629, "work_function_eV": 4.87, "excess_energy_eV_per_atom": 0.945, "excess_energy_per_nominal_surface_J_m2": 3.25, "moments_in_the_atoms'_spheres_muB": "none"}, "PBEsol+SOC": {"lengths_scaled_by": 0.9967, "ballistic_conductance_along": {"[2-1-10]": {"in_quanta_of_2e2_over_h": 19.5, "per_area_of_the_cross_section_per_fOhm_m2": 1.29, "the_bulk's_per_fOhm_m2": 1.13, "over_the_bulk's": 1.14, "quanta_with_the_chemical_potential_shifted_by_eV": {"-0.2": 20.5, "-0.1": 20.0, "+0.1": 19.2, "+0.2": 19.2}, "conductivity_over_the_bulk's_if_all_states_had_one_lifetime": 0.719}}, "density_of_states_at_the_chemical_potential_per_eV_and_atom_of_the_conductor": 0.996, "the_bulk's_density_of_states": 0.603}}, "agreement_on_the_conductance_per_area": {"[2-1-10]": {"range_across_methods_as_percent_of_their_mean": 8, "it_is": "above the bulk's in every method"}}, "inside_the_wire": {"about": "In r²SCAN. The shares of the conductance along [2-1-10] weigh each state by its projections on the atoms' spheres, which favour d orbitals.", "a_bond_joins_atoms_of_the_ideal_cut_within_A": 3.21, "percent_of_the_bulk's_bonds_lost": 20, "mean_change_in_a_bond's_length_percent": -1.4, "widest_distance_across_between_nuclei_A": 10.9, "percent_of_atoms_that_lost_a_bond": 61, "percent_of_the_conductance_on_those": 69}, "structure_in_r²SCAN": {"repeat_A": [[2.7405, 0.0, 0.0]], "currents'_directions": {"[2-1-10]": [1.0, 0.0, 0.0]}, "atoms_A": [["Os", 0.0, 6.452, 9.873], ["Os", 1.37, 4.051, 9.873], ["Os", 1.37, 5.657, 7.717], ["Os", 1.37, 5.657, 12.029], ["Os", 0.0, 3.322, 7.674], ["Os", 0.0, 8.026, 7.688], ["Os", 0.0, 3.322, 12.072], ["Os", 1.37, 8.828, 9.873], ["Os", 0.0, 8.026, 12.057], ["Os", 0.0, 1.712, 9.873], ["Os", 0.0, 6.47, 5.629], ["Os", 1.37, 4.097, 5.607], ["Os", 0.0, 6.47, 14.116], ["Os", 1.37, 4.097, 14.138], ["Os", 1.37, 1.047, 7.723], ["Os", 1.37, 8.68, 5.621], ["Os", 1.37, 1.046, 12.023], ["Os", 1.37, 10.289, 7.821], ["Os", 0.0, 1.868, 5.655], ["Os", 1.37, 10.289, 11.924], ["Os", 0.0, 11.145, 9.873], ["Os", 1.37, 8.68, 14.124], ["Os", 0.0, 1.868, 14.09]], "their_moments_muB": [-0.01, 0.0, -0.01, -0.01, -0.01, 0.02, -0.01, -0.01, 0.02, -0.02, 0.0, -0.01, 0.0, -0.01, 0.0, 0.21, 0.0, 0.06, 0.01, 0.06, -0.07, 0.21, 0.01]}, "notes_on_the_results": {"doubts": ["It has moments in r²SCAN, unlike the bulk in these runs. r²SCAN tends to overestimate a metal's moments, so they may be too large or spurious.", "The methods differ by over half on the largest moment, which is part of their spread.", "Its moments gain only 6 meV, on few k-points, and weren't checked on denser ones, which removed some such gains in other wires."]}, "run_times": ["r²SCAN relaxation of a bulk crystal, in VASP, 2 runs (2 atoms): 18 to 80 s each on 16 vCPUs (AMD EPYC, Intel Xeon).", "r²SCAN bands of a bulk crystal, in VASP (2 atoms): 145 s on 16 vCPUs (AMD EPYC).", "PBEsol relaxation of a bulk crystal, in VASP, 2 runs (2 atoms): 9 to 31 s each on 16 vCPUs (AMD EPYC, Intel Xeon).", "PBEsol bands of a bulk crystal, in VASP (2 atoms): 44 s on 16 vCPUs (Intel Xeon).", "RPBE relaxation of a bulk crystal, in VASP, 2 runs (2 atoms): 13 to 30 s each on 16 vCPUs (AMD EPYC, Intel Xeon).", "RPBE bands of a bulk crystal, in VASP (2 atoms): 77 s on 16 vCPUs (AMD EPYC).", "PBEsol bands with spin–orbit coupling of a bulk crystal, in VASP (2 atoms): 180 s on 16 vCPUs (Intel Xeon).", "PBEsol relaxation of a wire, in VASP, 2 runs (23 atoms): 333 to 589 s each on 32 vCPUs (AMD EPYC).", "r²SCAN relaxation of a wire, in VASP, 2 runs (23 atoms): 426 to 490 s each on 32 vCPUs (AMD EPYC).", "r²SCAN single point of a wire, in VASP, 5 runs (23 atoms): 752 to 1,246 s each on 32 vCPUs (AMD EPYC, Intel Xeon).", "r²SCAN bands of a wire, in VASP (23 atoms): 4,667 s on 32 vCPUs (AMD EPYC).", "r²SCAN single point of a bulk crystal, in VASP (2 atoms): 87 s on 16 vCPUs (AMD EPYC).", "PBEsol bands of a wire, in VASP (23 atoms): 2,143 s on 32 vCPUs (AMD EPYC).", "PBEsol single point of a wire, in VASP (23 atoms): 221 s on 32 vCPUs (Intel Xeon).", "PBEsol single point of a bulk crystal, in VASP (2 atoms): 45 s on 16 vCPUs (Intel Xeon).", "RPBE bands of a wire, in VASP (23 atoms): 1,813 s on 32 vCPUs (AMD EPYC).", "RPBE single point of a wire, in VASP (23 atoms): 247 s on 32 vCPUs (Intel Xeon).", "RPBE single point of a bulk crystal, in VASP (2 atoms): 38 s on 16 vCPUs (AMD EPYC).", "PBEsol bands with spin–orbit coupling of a wire, in VASP (23 atoms): 3,709 s on 32 vCPUs (AMD EPYC)."]}